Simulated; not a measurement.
{"formula": "BaMn3(PO4)3", "space_group": "Imma", "property": "relaxed structure and formation energy", "method": {"name": "r²SCAN", "program": "dft", "known_error": "On oxides and halides in our tests, it missed measured formation enthalpies by 0.07 eV per atom and volumes by 1% on average. Its competing phases and elements may have used any of our builds. Put on one zero, their energies agreed within 0.13 meV per atom in nine of ten, but about one magnetic run in fifty ended in another state."}, "notes": ["A learned potential took the relaxation's first steps, and DFT finished it. No distortion of lower symmetry was looked for, except any that an order of spins or orbitals brings, so the crystal may be unstable against one.", "The hull is built from a list of measured and predicted phases of these elements, in the same method. Most of those were relaxed by a learned potential and then loosely by DFT, which in a few left the potential's cell as it was.", "In our tests the cohesive energies of 22 transition metals missed by 0.4 eV per atom on average, and a compound carries its elements' errors in proportion.", "A label such as Mn1 counts that element's sites, in the structure's order.", "Our list of phases has no other structure of this formula, so none was compared.", "Its gap is called direct or indirect in the zone of the magnetic cell, which is twice as large as the crystal's primitive cell and folds its bands.", "r²SCAN can choose the wrong magnetic order, or give one to a crystal that really has none."], "caution": "Some of these results are doubtful; see the notes after them.", "values": {"formation_energy_eV_per_atom": -2.526, "energy_above_hull_meV_per_atom": 0, "cohesive_energy_eV_per_atom": 5.47, "band_gap_eV": 0.16, "gap_is_direct": true, "least_direct_gap_eV": 0.16, "density_g_per_cm3": 4.0, "volume_Å3_per_atom": 12.82, "magnetic_order": "antiferromagnetic", "kind_of_order_is_decided_in_this_method": true, "net_moment_μB_per_formula_unit": 0.0, "dimensions_of_bonding": 3, "is_polar": false, "nearest_neighbours_Å": {"P–O": 1.52, "Mn–O": 1.98, "Ba–O": 2.73}, "neighbours": {"Ba": "8 O (2 at 2.73 and 6 at 2.78 Å)", "Mn1": "6 O (4 at 1.98 and 2 at 2.22 Å) [MnO₆ octahedron, uneven bonds, angles 86 to 94°]", "Mn2": "6 O (2 at 2.14, 2 at 2.16 and 2 at 2.19 Å) [MnO₆ octahedron, angles 68 to 107°]", "P1 and P2": "4 O at 1.52 to 1.58 Å", "O1 and O4": "1 P at 1.52 Å, 1 Mn at 2.19 to 2.22 Å (P–O–Mn 137 to 141°) and 1 Ba at 2.73 to 2.78 Å", "O2": "1 P at 1.56 Å, 2 Mn at 2.14 Å and 1 Ba at 2.78 Å", "O3": "1 P at 1.58 Å and 2 Mn at 1.98 and 2.16 Å"}, "shortest_distances_of_other_pairs_Å": {"Mn–Mn": 3.28, "Ba–Mn": 3.92}, "lowest_mixture_of_other_formulas": [{"formula": "BaMnP2O7", "space_group": "P-1", "share_of_atoms": 0.579, "formation_energy_eV_per_atom": -2.695, "structure_is_from": "the Materials Project"}, {"formula": "Mn2O(PO4)", "space_group": "Pnnm", "share_of_atoms": 0.421, "formation_energy_eV_per_atom": -2.267, "structure_is_from": "the Materials Project"}], "energy_above_that_mixture_meV_per_atom": -12}, "measured": ["Measured at an unlisted temperature: a = 10.304 Å, b = 14.016 Å and c = 6.713 Å (Assani et al., Acta Crystallographica E, 2013; COD 2238576). The relaxed volume is 0.5% larger. In the measured cell, the relaxed fractional coordinates put every atom within 0.05 Å of its measured place.", "Measured: volume 12.76 Å³/atom (296 K, diffraction)."], "structure": {"cell": {"a": 10.431, "b": 13.907, "c": 6.717}, "sites": [["Ba", "4e", 0, 0.25, 0.3884], ["Mn", "4a", 0, 0, 0], ["Mn", "8g", 0.25, 0.6319, 0.25], ["P", "4e", 0, 0.25, 0.9008], ["P", "8g", 0.25, 0.0702, 0.25], ["O", "8h", 0, 0.1593, 0.0279], ["O", "8i", 0.1185, 0.25, 0.7593], ["O", "16j", 0.1385, 0.003, 0.7993], ["O", "16j", 0.212, 0.1305, 0.4293]], "relaxed_in": "r²SCAN", "before_relaxation": {"source": "a measured one from the Crystallography Open Database", "space_group": "Imma", "cell": {"a": 10.304, "b": 14.016, "c": 6.713}, "sites": [["Ba", "4e", 0, 0.25, 0.385], ["Mn", "4a", 0, 0, 0], ["Mn", "8g", 0.25, 0.6324, 0.25], ["P", "4e", 0, 0.25, 0.8968], ["P", "8g", 0.25, 0.0709, 0.25], ["O", "8h", 0, 0.16, 0.0237], ["O", "8i", 0.1185, 0.25, 0.7553], ["O", "16j", 0.1366, 0.0007, 0.8017], ["O", "16j", 0.2105, 0.1304, 0.4279]]}}, "notes_on_the_results": {"notes": ["In r²SCAN+U the crystal comes out ferromagnetic instead.", "Through its 8 O, Ba shares edges with 4 Mn and 2 P, and corners with 2 Mn and 4 P. Through its 6 O, Mn1 shares corners with 2 Ba, 4 Mn (Mn–O–Mn 121°) and 6 P. Through its 6 O, Mn2 shares edges with 2 Ba, 1 Mn and 1 P, and corners with 2 Mn (Mn–O–Mn 121°) and 4 P. Through its 4 O, P1 shares edges with 2 Ba, and corners with 6 Mn. Through its 4 O, P2 shares an edge with 1 Mn, and corners with 2 Ba and 4 Mn.", "The formation energy is relative to bcc Ba, antiferromagnetic δ-Mn (lower in r²SCAN than its usual form), black P (measured enthalpies usually start from red P or else from white P, which lies higher) and O₂ molecules.", "The relaxed crystal is itself among the listed phases, one from the Materials Project, and the Materials Project or the COD lists a sample in its space group.", "Without a U, the gap in r²SCAN of a compound with moments on an open d shell can be several times too narrow."]}, "run_times": {"relaxation_and_ground_state": ["The learned potential PET-OMat, first guess at the structure, which DFT may not use (38 atoms): 9 s on 4 vCPUs (AMD EPYC).", "r²SCAN single point, 27 runs (spin-polarised): from 9 s (38 atoms, 24 k-points) to 2.0 min (76 atoms, 96 k-points) on 16 vCPUs, summing to 19 min.", "r²SCAN relaxation, 4 runs (spin-polarised): from 45 s (38 atoms, 45 k-points, 7 steps) to 2.5 min (38 atoms, 96 k-points, 7 steps) on 16 vCPUs (Intel Xeon), summing to 7.0 min.", "r²SCAN single point with band energies, 2 runs (76 atoms, 96 k-points, spin-polarised): 1.9 min (bands at 28 k-points) and 4.1 min (bands at 58 k-points) on 16 vCPUs (Intel Xeon).", "Together these used 8.5 vCPU-hours."]}}